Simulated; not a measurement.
{"material": "amorphous SiO₂/largely crystalline HfO₂ with an oxide layer of 50% In and 50% Nb", "family": "dipole layers between amorphous silica and largely crystalline hafnia", "design": {"dopant": "Nb", "codopant": "In", "share": 50}, "added_cations_1e14_per_cm2": {"In": 3.63, "Nb": 3.63}, "method": "Learned potentials made this structure. NEP89 quenched the two films, and PET-MAD relaxed them, and then, with every mass set to 25 u, melted the middle of the stack at 5000 K, held it at 3200 K for 4.5 ps, cooled it to 1400 K in 9 ps and then to 100 K, and relaxed it. r²SCAN at 500 eV (PAW, Γ point, dipole correction) then relaxed it for up to 12 steps, towards 0.12 eV/Å. Atoms tagged 0 stayed where the potentials put them, and those tagged 2 moved as one body. The undoped stacks' and crystalline oxides' values were calculated beforehand in the DFT code, with the same PAW files. A threshold shift is the vacuum step of a blank, which is the same stack with a layer of HfO₂, less this stack's.", "check_against_measurements": "This method missed its check: for six elements, differences between mean shifts were 0.32 V off, where 0.25 was allowed and predicting no change gives 0.44. That supports a large change's direction, and not its size. The other quantities are unchecked. No measured shift was compared for In. No measured shift was compared for Nb.", "limits": "There is no silicon channel, gate metal or fixed charge, and the layer was put at the interface by hand. The potentials have no explicit long-range electrostatics. PET-MAD's energies favour large dipoles more than r²SCAN's do, so it probably exaggerates differences between layers. The slab's free faces can set its gap. The melt's height is fixed by an assumed volume for each oxide, which the added thickness mostly repeats.", "note": "This is one small glass. Its step scatters from glass to glass by 0.6 to 1.2 V, depending on the layer, so only the mean of many is a prediction. A state's shares are as the DFT code divides it among the atoms, and another division would give other shares.", "zero_of_the_shifts": "The blank only adds HfO₂ to HfO₂, which should shift nothing, yet its vacuum step lies 0.26 ± 0.05 V from that of the stack with no layer, for an unknown cause. So the zero of these shifts is unsure by about that much, and those from the blank were mostly more negative than the measured ones. This layer's mean shift is negative from the blank and positive from the stack with no layer, so the calculation doesn't show which way it moves a threshold.", "threshold_shift_of_all_cells_V": {"mean": -0.036, "standard_error": 0.068, "cells": 126, "mean_from_the_stack_with_no_layer": 0.229}, "r2SCAN": {"vacuum_step_hafnia_less_silica_eV": -1.475, "slab_gap_eV": 3.572, "highest_filled_state_shares": {"O": 0.95, "Si": 0.0, "Hf": 0.01, "Nb": 0.0, "In": 0.03}, "lowest_empty_state_shares": {"O": 0.37, "Si": 0.01, "Hf": 0.03, "Nb": 0.45, "In": 0.14}, "threshold_shift_V": -0.118, "largest_force_left_eV_per_angstrom": 0.094, "dopants": {"In": {"effective_coordination_number": 4.38, "oxygen_bond_angstrom": 2.109, "share_of_its_oxygens_on_Si": 0.22, "share_of_its_oxygens_on_Hf": 0.67}, "Nb": {"effective_coordination_number": 4.95, "oxygen_bond_angstrom": 1.952, "share_of_its_oxygens_on_Si": 0.1, "share_of_its_oxygens_on_Hf": 0.85}}, "Si_O_Si_bridges": 46, "oxygens_on_one_Si": 4, "O_O_bonds": 0}, "structure_from_the_learned_potentials": {"cell_angstrom": [10.5, 10.5, 29.0], "elements": "O O O Si O Si O Si O O O Si Si O Si O Si O O Si O O O Si Si O O O Si Si O Si O Si O Si O Si O Si O O Si O Si O O O O Si O O O O O O O O O O Si O Si O Si O O O O O Si O O O O O Hf O Hf Hf Hf Hf O O O O Hf O O Hf O O Hf O O Hf O O Hf O O O Hf O O O O Hf O Hf Hf O O O Hf O Hf O Hf O Hf O O Hf O O O O O O O O O O Hf Hf O Hf O Hf O O Hf O O Nb O Nb O O Nb O O In Nb O O In In O O O O O O O In O", "tags": "000101100101110000010110110111000110101010011011010010101100001101010001111121112211212122222212221121112121221222111212111222212112112122122112111111111111111111111111", "positions_angstrom": [[5.747, 2.725, 7.439], [1.735, 3.892, 5.47], [0.318, 4.396, 7.617], [6.324, 3.0, 8.916], [6.294, 5.914, 7.299], [3.849, 4.376, 10.329], [2.77, 4.744, 9.169], [0.259, 4.372, 5.989], [9.318, 0.576, 5.209], [7.873, 7.285, 14.159], [5.131, 6.697, 5.203], [9.523, 8.714, 11.045], [1.145, 4.895, 8.965], [0.704, 1.891, 11.698], [8.843, 1.992, 5.869], [10.344, 5.91, 5.586], [7.461, 5.685, 8.401], [9.013, 8.357, 5.848], [1.593, 8.544, 7.573], [6.554, 9.129, 10.791], [6.5, 4.325, 5.248], [5.59, 9.026, 9.508], [9.923, 10.001, 11.964], [5.953, 2.95, 5.85], [1.431, 8.021, 9.095], [1.208, 7.811, 17.942], [3.918, 0.04, 8.435], [0.561, 4.126, 10.293], [8.459, 6.425, 12.952], [4.168, 8.949, 8.78], [9.634, 3.344, 5.379], [9.035, 6.769, 6.05], [1.346, 0.962, 8.241], [1.293, 3.395, 11.562], [3.643, 5.793, 17.979], [6.416, 5.857, 5.67], [0.25, 8.653, 9.985], [2.049, 9.017, 6.09], [6.862, 1.785, 9.812], [10.226, 0.905, 8.272], [6.982, 6.351, 9.788], [4.352, 7.884, 7.542], [3.193, 3.701, 6.198], [0.976, 6.482, 9.037], [6.143, 6.305, 11.183], [0.735, 9.336, 5.233], [2.923, 8.366, 9.693], [5.028, 3.544, 9.685], [9.304, 1.963, 7.438], [6.928, 1.545, 11.445], [8.743, 6.346, 7.623], [9.842, 10.011, 7.545], [7.135, 5.569, 12.293], [4.4, 3.028, 5.285], [8.102, 8.999, 10.306], [3.531, 5.275, 6.679], [2.942, 3.492, 11.381], [1.166, 4.064, 13.037], [7.236, 1.981, 5.534], [2.794, 10.474, 6.198], [9.833, 9.723, 5.945], [7.792, 6.409, 5.095], [9.868, 1.019, 11.38], [8.498, 1.701, 11.89], [3.943, 6.858, 6.306], [9.753, 0.957, 9.777], [7.516, 4.09, 8.718], [9.285, 7.337, 11.882], [2.828, 7.73, 5.492], [3.059, 2.506, 7.321], [2.815, 0.906, 7.55], [6.413, 10.498, 11.631], [5.816, 6.858, 16.538], [0.204, 10.03, 17.729], [9.297, 5.716, 20.142], [0.121, 6.726, 15.801], [0.594, 5.726, 23.474], [5.922, 2.021, 15.64], [7.611, 2.025, 19.725], [0.615, 1.67, 19.758], [2.345, 8.39, 22.37], [7.592, 5.727, 23.474], [2.178, 2.975, 20.248], [9.415, 5.254, 13.502], [7.594, 6.979, 21.891], [4.567, 4.58, 14.438], [9.343, 8.39, 22.373], [4.103, 8.443, 18.299], [7.591, 4.255, 22.087], [5.84, 3.139, 22.376], [0.592, 9.505, 22.087], [9.341, 4.579, 23.902], [7.594, 0.474, 23.48], [7.591, 1.728, 21.899], [0.365, 2.197, 14.637], [0.593, 0.473, 23.481], [5.847, 9.827, 23.902], [2.343, 4.577, 23.904], [0.864, 1.054, 16.215], [7.133, 0.991, 18.019], [7.596, 9.508, 22.083], [5.859, 8.066, 20.318], [7.671, 7.134, 19.687], [4.074, 0.643, 18.376], [5.838, 1.771, 23.853], [1.47, 4.474, 15.606], [2.341, 7.019, 23.842], [9.471, 4.494, 18.548], [5.843, 7.022, 23.844], [4.092, 5.726, 23.472], [2.374, 9.542, 18.54], [4.089, 4.253, 22.084], [9.341, 9.825, 23.905], [9.344, 1.769, 23.853], [0.448, 6.962, 19.818], [0.548, 9.829, 14.998], [5.478, 4.891, 17.479], [2.34, 1.767, 23.855], [7.74, 2.546, 16.389], [5.84, 4.581, 23.898], [1.859, 5.978, 16.823], [5.862, 2.8, 20.289], [9.449, 8.226, 20.181], [2.341, 3.136, 22.379], [0.592, 6.978, 21.889], [4.093, 6.979, 21.889], [2.345, 9.824, 23.9], [0.704, 2.249, 17.873], [9.345, 7.02, 23.846], [4.606, 3.089, 17.665], [2.368, 7.858, 20.193], [0.592, 1.726, 21.897], [8.87, 8.716, 16.446], [1.89, 0.21, 19.977], [9.341, 3.138, 22.378], [4.314, 6.991, 19.718], [4.09, 1.728, 21.897], [5.846, 8.39, 22.37], [5.959, 5.758, 19.251], [4.095, 0.474, 23.48], [4.097, 9.506, 22.086], [9.412, 3.039, 20.148], [4.461, 8.24, 16.361], [0.593, 4.253, 22.087], [9.489, 4.044, 16.471], [10.117, 3.884, 14.659], [2.812, 7.41, 15.757], [4.386, 1.21, 16.526], [2.511, 10.271, 16.691], [7.514, 8.806, 18.514], [8.606, 10.176, 17.921], [8.326, 3.032, 14.449], [0.818, 5.356, 18.53], [3.984, 2.265, 19.63], [0.213, 8.544, 16.224], [7.644, 3.479, 18.278], [5.052, 10.057, 15.862], [7.886, 6.644, 16.042], [6.343, 3.748, 13.91], [9.173, 0.567, 19.554], [4.663, 5.622, 11.056], [9.111, 1.039, 16.438], [6.865, 4.558, 15.997], [6.09, 7.844, 11.695], [6.039, 2.565, 12.285], [2.924, 1.921, 15.526], [2.843, 3.646, 14.259], [8.422, 6.196, 17.951]]}, "structure_after_r2SCAN": {"cell_angstrom": [10.5, 10.5, 29.0], "elements": "O O O Si O Si O Si O O O Si Si O Si O Si O O Si O O O Si Si O O O Si Si O Si O Si O Si O Si O Si O O Si O Si O O O O Si O O O O O O O O O O Si O Si O Si O O O O O Si O O O O O Hf O Hf Hf Hf Hf O O O O Hf O O Hf O O Hf O O Hf O O Hf O O O Hf O O O O Hf O Hf Hf O O O Hf O Hf O Hf O Hf O O Hf O O O O O O O O O O Hf Hf O Hf O Hf O O Hf O O Nb O Nb O O Nb O O In Nb O O In In O O O O O O O In O", "tags": "000101100101110000010110110111000110101010011011010010101100001101010001111121112211212122222212221121112121221222111212111222212112112122122112111111111111111111111111", "positions_angstrom": [[5.747, 2.725, 7.439], [1.735, 3.892, 5.47], [0.318, 4.396, 7.617], [6.31, 3.016, 8.919], [6.294, 5.914, 7.299], [3.845, 4.422, 10.319], [2.762, 4.797, 9.164], [0.259, 4.372, 5.989], [9.318, 0.576, 5.209], [7.895, 7.549, 14.01], [5.131, 6.697, 5.203], [9.532, 8.788, 11.003], [1.133, 4.926, 8.959], [0.69, 1.965, 11.726], [8.843, 1.992, 5.869], [10.344, 5.91, 5.586], [7.461, 5.685, 8.401], [9.013, 8.357, 5.848], [1.593, 8.544, 7.573], [6.548, 9.19, 10.786], [6.5, 4.325, 5.248], [5.595, 9.058, 9.497], [9.938, 10.052, 11.95], [5.953, 2.95, 5.85], [1.433, 8.039, 9.096], [1.222, 7.986, 17.928], [3.918, 0.04, 8.435], [0.546, 4.157, 10.278], [8.476, 6.56, 12.907], [4.172, 8.952, 8.776], [9.634, 3.344, 5.379], [9.035, 6.769, 6.05], [1.346, 0.962, 8.241], [1.282, 3.465, 11.56], [3.61, 6.012, 17.96], [6.416, 5.857, 5.67], [0.262, 8.73, 9.951], [2.049, 9.017, 6.09], [6.834, 1.806, 9.825], [10.226, 0.905, 8.272], [6.989, 6.372, 9.779], [4.352, 7.884, 7.542], [3.193, 3.701, 6.198], [0.94, 6.51, 9.044], [6.149, 6.355, 11.172], [0.735, 9.336, 5.233], [2.931, 8.36, 9.691], [5.011, 3.582, 9.664], [9.304, 1.963, 7.438], [6.916, 1.593, 11.462], [8.743, 6.346, 7.623], [9.842, 10.011, 7.545], [7.158, 5.655, 12.296], [4.4, 3.028, 5.285], [8.096, 9.082, 10.3], [3.531, 5.275, 6.679], [2.933, 3.536, 11.368], [1.156, 4.223, 12.989], [7.236, 1.981, 5.534], [2.794, 10.474, 6.198], [9.833, 9.723, 5.945], [7.792, 6.409, 5.095], [9.87, 1.076, 11.385], [8.49, 1.736, 11.887], [3.943, 6.858, 6.306], [9.771, 0.998, 9.781], [7.516, 4.09, 8.718], [9.321, 7.379, 11.785], [2.828, 7.73, 5.492], [3.059, 2.506, 7.321], [2.815, 0.906, 7.55], [6.386, 10.547, 11.645], [5.634, 7.142, 16.388], [0.296, 10.175, 17.593], [9.178, 6.117, 20.062], [0.001, 6.798, 15.879], [0.571, 6.091, 23.375], [5.975, 2.258, 15.555], [7.608, 2.306, 19.62], [0.675, 2.041, 19.631], [2.322, 8.756, 22.27], [7.57, 6.092, 23.375], [2.196, 3.359, 20.142], [9.441, 5.443, 13.533], [7.571, 7.344, 21.791], [4.558, 4.764, 14.312], [9.32, 8.755, 22.273], [4.054, 8.695, 18.19], [7.568, 4.62, 21.987], [5.817, 3.504, 22.277], [0.569, 9.87, 21.987], [9.318, 4.944, 23.802], [7.571, 0.84, 23.381], [7.568, 2.093, 21.799], [0.405, 2.393, 14.58], [0.57, 0.839, 23.381], [5.825, 10.192, 23.802], [2.32, 4.942, 23.804], [0.969, 1.133, 16.025], [7.2, 1.281, 17.913], [7.573, 9.873, 21.984], [5.803, 8.437, 20.218], [7.591, 7.534, 19.586], [4.012, 0.918, 18.262], [5.815, 2.136, 23.753], [1.512, 4.624, 15.592], [2.318, 7.384, 23.742], [9.26, 4.907, 18.471], [5.82, 7.387, 23.744], [4.069, 6.092, 23.373], [2.35, 9.843, 18.51], [4.066, 4.618, 21.984], [9.318, 10.191, 23.805], [9.322, 2.134, 23.753], [0.401, 7.267, 19.747], [0.597, 9.91, 14.872], [5.543, 5.17, 17.406], [2.317, 2.132, 23.755], [7.793, 2.766, 16.357], [5.817, 4.946, 23.799], [1.832, 6.081, 16.877], [5.854, 3.088, 20.186], [9.443, 8.594, 20.047], [2.318, 3.501, 22.28], [0.57, 7.343, 21.789], [4.07, 7.344, 21.789], [2.322, 10.19, 23.8], [1.086, 2.208, 17.723], [9.322, 7.385, 23.747], [4.618, 3.38, 17.525], [2.337, 8.241, 20.119], [0.57, 2.092, 21.798], [8.98, 8.911, 16.397], [1.868, 0.536, 19.946], [9.318, 3.504, 22.278], [4.281, 7.3, 19.63], [4.067, 2.093, 21.797], [5.823, 8.756, 22.27], [5.927, 6.118, 19.19], [4.072, 0.839, 23.38], [4.074, 9.872, 21.986], [9.381, 3.389, 19.989], [4.229, 8.543, 16.228], [0.57, 4.619, 21.987], [9.534, 4.104, 16.535], [10.148, 4.077, 14.674], [2.543, 7.617, 15.726], [4.461, 1.419, 16.42], [2.607, 10.242, 16.529], [7.473, 9.171, 18.379], [8.729, 10.417, 17.809], [8.383, 3.224, 14.427], [0.69, 5.568, 18.525], [3.976, 2.593, 19.482], [0.367, 8.622, 16.144], [7.493, 3.803, 18.201], [5.114, 10.268, 15.793], [7.734, 7.097, 15.933], [6.353, 3.91, 13.879], [9.273, 0.908, 19.404], [4.673, 5.662, 11.041], [9.176, 1.23, 16.361], [6.882, 4.837, 15.89], [6.081, 7.895, 11.674], [6.064, 2.646, 12.298], [2.983, 2.003, 15.371], [2.852, 3.8, 14.202], [8.19, 6.519, 17.84]]}, "run_times": ["melt and quench of 2 cells with the learned potential PET-MAD, 64 runs (168 atoms): 4,223 to 6,777 s each on 4 vCPUs (AMD EPYC).", "r²SCAN relaxation, 127 runs (168 atoms): 143 to 1,041 s each on 16 vCPUs (AMD EPYC, Intel Xeon).", "HSE06 single point, 4 runs (168 atoms): 606 to 761 s each on 16 vCPUs (AMD EPYC, Intel Xeon)."]}